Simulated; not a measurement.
{"formula": "FeAlO(PO4)", "space_group": "P2_1/c", "property": "surface energy and band edges", "of": {"face": "(0 1 0)", "termination": "O, with AlO2 at 0.48 Å beneath it as cut"}, "method": {"name": "r²SCAN+U (U = 2.5 eV on Fe) on a slab, with HSE06 for the band edges that are marked so", "program": "dft", "known_error": "Magnets with a gap are untested, and on ten faces of other crystals ionisation energies were on average 0.8 eV too low in r²SCAN and 0.4 eV off in HSE06, and up to 1.7 and 1.1 too low. No slab in those tests had a U."}, "notes": ["Those differ slightly, which adds to the error of any difference between the runs, and can by itself fail a check.", "The cut parts groups that share a corner in the crystal, and leaves the bridging O on only one of them. Such a face may bond again in a way that wasn't found, and lie much lower.", "The slab was started in the crystal's magnetic order, and no other was tried at the face.", "The band edges are the crystal's own, and leave out the face's states in the gap.", "The moments are sizes, for each element's outermost atoms, however deep those lie. Each is within a sphere whose radius is about 0.4 of its atom's shortest bond, so a change in that bond at the face changes the value by that alone.", "The cut breaks 5.1 Al–O (1.74 Å) and 5.1 Fe–O (2.15 Å) bonds per nm², for the two new faces together.", "The slab is bare and stoichiometric. A learned potential (PET-OMat) chose its cut and starting positions, from which r²SCAN+U relaxed it, with its middle held. A reconstruction may have been missed.", "The remaining notes are on the crystal's structure and ground state.", "In our tests on oxides, the gap in r²SCAN with a U missed measured ones by 0.5 eV on average, and was about as often too wide as too narrow.", "r²SCAN+U can choose the wrong magnetic order, or give one to a crystal that really has none."], "caution": "Some of these results are doubtful; see the notes after them.", "structure": {"cell": {"a": 7.137, "b": 10.545, "c": 5.499, "beta": 98.01}, "sites": [["Fe", "4e", 0.0179, 0.1445, 0.1064], ["Al", "4e", 0.3578, 0.174, 0.5533], ["P", "4e", 0.2218, 0.5975, 0.9317], ["O", "4e", 0.0878, 0.6801, 0.0596], ["O", "4e", 0.1205, 0.5492, 0.683], ["O", "4e", 0.2689, 0.2221, 0.2554], ["O", "4e", 0.2837, 0.0173, 0.5961], ["O", "4e", 0.3954, 0.6757, 0.8899]], "relaxed_in": "r²SCAN+U (U = 2.5 eV on Fe)", "starting_structure": "a calculated one from the Materials Project", "slab": {"atoms": 64, "thickness_A": 21.1, "surface_cell": {"a": 5.5, "b": 7.14, "gamma": 98.0}}}, "values": {"surface_energy_J_per_m2": 1.35, "ionisation_energy_eV": 6.91, "electron_affinity_eV": 3.62, "ionisation_energy_hse06_eV": 7.18, "electron_affinity_hse06_eV": 3.23, "gap_at_face_eV": 2.52, "filled_surface_states_above_valence_top_eV": 0.77, "tensile_surface_stress_averaged_over_directions_N_per_m": 0.1, "outer_atoms_move_out_from_slab_middle_A": {"O": -0.4}, "moment_within_spheres_of_topmost_atoms_μB": {"Fe": 3.22}, "their_moment_within_spheres_in_the_crystal_μB": {"Fe": 3.41}}, "ground_state": {"method": "r²SCAN+U", "program": "dft", "energy_above_hull_meV_per_atom": 0, "magnetic_order": "antiferromagnetic", "kind_of_order_is_decided_in_this_method": false}, "notes_on_the_results": {"notes": ["Relaxing moves Al atoms by up to 1.1 Å, so the values are of a face that has rearranged, and may no longer end as it was cut.", "In HSE06 the crystal and the slab may have their open shells in different states, so its band edges are less sure.", "In the slab's middle, the orbitals that have a U started from the crystal's own filling. Near its faces they went on from a thinner slab's, which had started from that too. The free atoms were slightly shaken. Some or all of the outer Fe ions ended in another filling than the crystal's. The outer ions' other fillings weren't searched, and one may lie lower.", "Another cut of this face, which the learned potential puts about as low or lower, wasn't calculated to the end or failed a check.", "The remaining notes are on the crystal's structure and ground state.", "The magnetic order is undecided, since the lowest states are too close to rank with confidence.", "The gap depends on the order: in r²SCAN+U and on the same k-points, another state, with a net moment of 4.0 μB per formula unit, has a gap that is 0.15 eV narrower."]}, "run_times": {"this_property": ["The learned potential PET-OMat, first guess at the structure, which DFT may not use (32 atoms): 15 s on 4 vCPUs (AMD EPYC).", "The learned potential PET-OMat, screening and relaxations of candidate slabs, 4 runs: from 2.3 min (at most 96 atoms, 1 face) to 11 min (at most 96 atoms, 12 faces) on 16 vCPUs, summing to 23 min.", "r²SCAN+U relaxation in a fixed cell, 9 runs (spin-polarised): from 59 s (32 atoms, 30 k-points, 6 steps) to 5.1 min (96 atoms, 6 k-points, cell with vacuum, 6 steps) on 16 vCPUs (AMD EPYC), summing to 20 min.", "r²SCAN+U single point, 13 runs (spin-polarised): from 17 s (32 atoms, 32 k-points) to 1.8 min (96 atoms, 6 k-points, cell with vacuum) on 16 vCPUs (AMD EPYC), summing to 11 min.", "r²SCAN+U single point with band energies, 5 runs (spin-polarised): from 13 s (32 atoms, 20 k-points, bands at 1 k-point) to 4.6 min (96 atoms, 8 k-points, bands at 22 k-points, cell with vacuum) on 16 vCPUs (AMD EPYC), summing to 11 min.", "HSE06 single point (32 atoms, 20 k-points, spin-polarised): 75 s on 16 vCPUs (AMD EPYC).", "HSE06 single point, unfinished, 2 runs (64 atoms, spin-polarised, cell with vacuum): 6.3 h (6 k-points) and 6.3 h (4 k-points) on 16 vCPUs (AMD EPYC).", "HSE06 single point (32 atoms, 6 k-points, spin-polarised, cell with vacuum): 19 min on 16 vCPUs (AMD EPYC).", "r²SCAN+U relaxation in a fixed cell, with its SCF unconverged (64 atoms, 6 k-points, spin-polarised, cell with vacuum): 11 min on 16 vCPUs (AMD EPYC).", "r²SCAN+U relaxation in a fixed cell (64 atoms, 6 k-points, spin-polarised, cell with vacuum, 7 steps): 32 min on 32 vCPUs (AMD EPYC).", "Together these used 243 vCPU-hours.", "These runs were for 4 cuts of its faces together."]}}